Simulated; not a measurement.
{"formula": "Rb2AgPS4", "space_group": "P-1", "property": "relaxed structure and formation energy", "method": {"name": "r²SCAN+rVV10", "program": "dft", "known_error": "On compounds with a large volume per atom in our tests, it missed measured formation enthalpies by 0.06 eV per atom and volumes by 1.7% on average. Its competing phases and elements may have used any of our builds. Put on one zero, their energies agreed within 0.13 meV per atom in nine of ten, but about one magnetic run in fifty ended in another state."}, "notes": ["A learned potential took the relaxation's first steps, and DFT finished it. No distortion of lower symmetry was looked for, except any that an order of spins or orbitals brings, so the crystal may be unstable against one.", "The hull is built from a list of measured and predicted phases of these elements, in the same method. Most of those were relaxed by a learned potential and then loosely by DFT, which in a few left the potential's cell as it was.", "In our tests the cohesive energies of 22 transition metals missed by 0.4 eV per atom on average, and a compound carries its elements' errors in proportion.", "A label such as Rb1 counts that element's sites, in the structure's order.", "The formation energy is relative to bcc Rb, fcc Ag, black P (measured enthalpies usually start from red P or else from white P, which lies higher) and orthorhombic S₈.", "Our list of phases has no other structure of this formula, so none was compared.", "r²SCAN+rVV10 puts Cu's and Ag's filled d levels too high, so such a compound's gap is typically 0.6 to 1.1 eV too narrow, and can close."], "values": {"formation_energy_eV_per_atom": -0.897, "energy_above_hull_meV_per_atom": 0, "cohesive_energy_eV_per_atom": 3.48, "band_gap_eV": 2.68, "gap_is_direct": false, "least_direct_gap_eV": 2.72, "density_g_per_cm3": 3.41, "volume_Å3_per_atom": 26.63, "magnetic_order": "none", "dimensions_of_bonding": 3, "is_polar": false, "nearest_neighbours_Å": {"P–S": 2.03, "Ag–S": 2.46, "Rb–S": 3.25}, "neighbours": {"Rb1": "8 S at 3.32 to 3.84 Å and 1 Ag at 3.57 Å [1 more S at 4.24 Å]", "Rb2": "7 S at 3.25 to 3.44 Å", "Ag": "4 S at 2.46 to 2.85 Å [AgS₄, with angles of 76 to 127°]", "P": "4 S (1 at 2.03, 1 at 2.06 and 2 at 2.07 Å)", "S1 and S4": "1 P at 2.06 to 2.07 Å, 1 Ag at 2.46 to 2.57 Å (P–S–Ag 91 to 111°) and 4 Rb at 3.25 to 3.84 Å", "S2": "1 P at 2.07 Å, 2 Ag at 2.55 and 2.85 Å and 3 Rb (1 at 3.32, 1 at 3.35 and 1 at 3.50 Å)", "S3": "1 P at 2.03 Å and 4 Rb at 3.38 to 3.49 Å"}, "shortest_distances_of_other_pairs_Å": {"Ag–Ag": 3.59, "Rb–P": 3.86}, "lowest_mixture_of_other_formulas": [{"formula": "Rb3PS4", "space_group": "Pnma", "share_of_atoms": 0.5, "formation_energy_eV_per_atom": -1.205, "structure_is_from": "the Materials Project"}, {"formula": "RbAg2PS4", "space_group": "I-42m", "share_of_atoms": 0.5, "formation_energy_eV_per_atom": -0.589, "structure_is_from": "Alexandria"}], "energy_above_that_mixture_meV_per_atom": 0}, "measured": ["Measured: band gap 2.6 eV (298 K, diffuse reflectance)."], "structure": {"cell": {"a": 6.608, "b": 6.846, "c": 10.895, "alpha": 95.13, "beta": 107.68, "gamma": 111.35}, "sites": [["Rb", "2i", 0.0587, 0.0204, 0.3102], ["Rb", "2i", 0.3487, 0.7309, 0.1023], ["Ag", "2i", 0.2845, 0.5911, 0.4147], ["P", "2i", 0.3668, 0.6441, 0.7338], ["S", "2i", 0.0732, 0.5599, 0.7841], ["S", "2i", 0.3419, 0.3689, 0.6233], ["S", "2i", 0.3439, 0.2305, 0.0989], ["S", "2i", 0.374, 0.8687, 0.62]], "relaxed_in": "r²SCAN+rVV10", "before_relaxation": {"source": "a calculated one from the Materials Project", "space_group": "P-1", "cell": {"a": 6.724, "b": 7.036, "c": 11.147, "alpha": 95.62, "beta": 106.99, "gamma": 111.13}, "sites": [["Rb", "2i", 0.0592, 0.022, 0.3122], ["Rb", "2i", 0.3494, 0.7287, 0.1005], ["Ag", "2i", 0.2795, 0.5873, 0.4168], ["P", "2i", 0.3665, 0.6428, 0.7325], ["S", "2i", 0.073, 0.5597, 0.7797], ["S", "2i", 0.3511, 0.3748, 0.6262], ["S", "2i", 0.3532, 0.232, 0.1027], ["S", "2i", 0.3754, 0.8609, 0.6211]]}}, "notes_on_the_results": {"notes": ["Through its 4 S, Ag shares edges with 1 Ag and 1 P, and corners with 2 P. Through its 4 S, P shares an edge with 1 Ag, and corners with 2 Ag. That count leaves out Rb.", "No moments survive from a start with parallel spins.", "The band gap is indirect, from the zone-boundary point k = (0, 0, 0.5) to Γ. The least direct gap lies at the zone-boundary point k = (0.5, 0, 0). Here k is in the reciprocal axes of the conventional cell."]}, "run_times": {"relaxation_and_ground_state": ["r²SCAN+rVV10 single point, 2 runs (16 atoms): 10 s (24 k-points, spin-polarised) and 12 s (90 k-points) on 16 vCPUs (AMD EPYC).", "r²SCAN+rVV10 relaxation (16 atoms, 24 k-points, 8 steps): 14 s on 16 vCPUs (AMD EPYC).", "r²SCAN+rVV10 single point with band energies, 2 runs (16 atoms, 24 k-points): 10 s (bands at 52 k-points) and 13 s (bands at 107 k-points) on 16 vCPUs (AMD EPYC).", "Together these used 16 vCPU-minutes."]}}